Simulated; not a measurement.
{"subject": "Diffusion of Ga along the coincidence interface of Cu(111) with Ta-terminated WC-type TaN(0001)", "series": ["Solutes and the host's own atoms diffusing along the coincidence interface of Cu(111) with Ta-terminated WC-type TaN(0001), in which the moving element changes", "Diffusion of Ga along interfaces of Cu (fcc), in which the liner or cap changes"], "method": "Plane-wave PAW r²SCAN, at a cutoff of 510 eV, with no spin–orbit coupling, zero-point energy, tunnelling or entropy. The periodic cell has 147 sites and one defect, 8.8 Å from its images. Its size is fixed, as are the atoms at its second interface, 14.7 Å away through the Cu and 11.0 Å on the other side. The perfect crystal's cell has 108 sites, and meshes that are about as dense. A learned potential proposed the defect's forms and the hops between them, some of several atoms at once, from 4.5 Å into the Cu, where heights are negative, to 1.0 Å beyond the interface. The guest wasn't tried on the sites of the TaN or inside that, where it may lie lower. An optimiser of ours then relaxed on r²SCAN's forces the forms that might be lowest, and the forms and saddles of the lowest routes, aiming at 0.03 eV/Å, on 6 k-points and with a Gaussian smearing of 0.25 eV. Those runs had no spin. It passed by those of the host's hops that the potential, corrected by the case's DFT results, put about 0.3 eV or more under their route's top. For some lesser hop it found only a path that stays under the route's top, and no saddle. Hops in which atoms pass from site to site in a ring round the cell were left out. Each relaxed hop was traced from end to end, in steps that move no atom by more than about 1 Å, so a short one may have no points but its ends and its top. No frequencies were calculated. Each energy is a single point on 33 k-points, with a search for lower electronic states, extrapolated from a smearing of 0.15 eV. There the program solves a few k-points and interpolates to the rest, and the search's trials take a coarser mesh. The other methods are such single points on r²SCAN's deciding structures, on 33 k-points, scaled to their own volume of Cu: PBEsol (480 eV, lengths × 0.9964) and RPBE (480 eV, lengths × 1.0269). Lengths, charges and moments are r²SCAN's. A route is a chain of hops that carries Ga on without end, at least partly along the named direction, and its migration barrier is its highest point over that defect's lowest form. A guest and its vacancy or extra atom travel together, within about half the cell's width, so routes on which they part are left out. Each activation energy counts from the lowest state in its own cell, so where the interface binds the mover it can have a higher one than the crystal and still carry more. An activation energy adds the cost of forming that defect from the lowest state of Ga in the same cell, with the host's atoms taken from or given to the perfect crystal.", "known_errors": "In random cases without a gap, a second search, twice as hard and on another potential, changed the easiest direction's value by 0.03 eV on average (2% of the mean value), and by over 0.1 eV in 4 of 32, and the other direction's by 0.02 eV on average (1% of the mean value), and by over 0.1 eV in 3 of 32. In tests, mostly of metals' grain boundaries, a new search in a cell of about twice the area changed the easiest direction's value by 0.15 eV on average (8% of the mean value), and by over 0.1 eV in 7 of 12, and the other direction's by 0.13 eV on average (6% of the mean value), and by over 0.1 eV in 3 of 11. One ordered boundary or interface at 0 K isn't a real one, which is more disordered and has many routes.", "lab_check": "This sort missed its lab check, of activation energies along wires' interfaces. Differences between liners or caps were off by 0.39 eV, or 128% of their measured size. Real liners and caps are often amorphous, and ours are crystals.", "clean_interface": {"method": "r²SCAN", "surface_cells_of_wire_and_partner": [4, 3], "angle_between_their_shortest_lattice_vectors_deg": 30.0, "wire_strain_percent": 0, "partner_principal_strains_percent": [-0.6, -0.6], "wire_thickness_A": 14.7, "partner_thickness_A": 11.0, "wire_atoms_in_a_full_layer": 12, "wire_atoms_added_at_the_interface": 0, "wires_outer_layers": [{"atoms": 12, "spacing_from_the_partners_first_layer_A": 2.31}], "pairs_across_the_interface": {"Cu-N": {"shortest_A": 3.84}, "Cu-Ta": {"shortest_A": 2.54, "within_3.62_A": {"pairs_per_nm2": 54.2, "mean_A": 2.9}}}, "work_of_separation_J_m2": 3.86, "work_of_parting_one_layer_within_the_wire_J_m2": 3.1, "found_by": "learned potentials' searches over translations and the number of the wire's atoms, with the lowest forms relaxed in r²SCAN. The orientation and termination were chosen, and the interface was kept sharp."}, "doubts": ["Some of these results are doubtful; see the notes after them."], "in_the_perfect_crystal": [{"defect": "Ga on a site", "searched": {"PET-MAD": {"starts": 5, "forms": 1}, "r²SCAN": {"forms": 1}}, "forms": [{"form": "A", "Ga": {"neighbours_A": {"Cu": [2.55, 2.55, 2.55, 2.55, 2.55, 2.55, 2.55, 2.55, 2.55, 2.55, 2.55, 2.55]}, "next_atom_beyond_those_A": 3.59, "Voronoi_volume_A3": 11.7, "from_the_nearest_Cu_site_A": 0.0, "Bader_charge_e": 0.27}, "over_the_lowest_form_eV": {"r²SCAN": 0.0}}], "lowest_form_over_the_lowest_state_of_Ga_here_eV": {"r²SCAN": 0.0, "PBEsol": 0.0, "RPBE": 0.0}}, {"defect": "Ga in place of Cu, with one Cu vacancy", "searched": {"PET-MAD": {"starts": 20, "forms": 8, "paths": 22}, "r²SCAN": {"forms": 4, "paths": 2, "further_tops_looked_at": 4}}, "forms": [{"form": "A", "Ga": {"neighbours_A": {"Cu": [2.5, 2.5, 2.51, 2.51, 2.53, 2.54, 2.58, 2.58, 2.58, 2.58, 2.61]}, "next_atom_beyond_those_A": 3.5, "Voronoi_volume_A3": 12.6, "from_the_nearest_Cu_site_A": 0.08, "Bader_charge_e": 0.27}, "emptiest_Cu_site_before_it_was_emptied": {"neighbours_A": {"Cu": [2.53, 2.53, 2.53, 2.53, 2.53, 2.53, 2.53, 2.53, 2.53, 2.53, 2.53, 2.53]}, "next_atom_beyond_those_A": 3.58, "Voronoi_volume_A3": 11.4}, "nearest_atom_to_that_site_now_A": 2.45, "Ga_to_that_A": 2.45, "over_the_lowest_form_eV": {"r²SCAN": 0.0}}, {"form": "B", "Ga": {"neighbours_A": {"Cu": [2.54, 2.55, 2.55, 2.55, 2.55, 2.55, 2.55, 2.55, 2.55, 2.55, 2.56, 2.56]}, "next_atom_beyond_those_A": 3.57, "Voronoi_volume_A3": 11.7, "from_the_nearest_Cu_site_A": 0.02, "Bader_charge_e": 0.27}, "emptiest_Cu_site_before_it_was_emptied": {"neighbours_A": {"Cu": [2.53, 2.53, 2.53, 2.53, 2.53, 2.53, 2.53, 2.53, 2.53, 2.53, 2.53, 2.53]}, "next_atom_beyond_those_A": 3.58, "Voronoi_volume_A3": 11.4}, "nearest_atom_to_that_site_now_A": 2.48, "Ga_to_that_A": 4.37, "over_the_lowest_form_eV": {"r²SCAN": 0.13}}], "lowest_form_over_the_lowest_state_of_Ga_here_eV": {"r²SCAN": 1.04, "PBEsol": 1.13, "RPBE": 0.9}, "main_hops": [{"hop": 1, "between_forms": ["A", "A"], "atoms_that_move_A": [["Ga", 2.37]], "Ga_at_the_top": {"neighbours_A": {"Cu": [2.34, 2.34, 2.34, 2.34, 2.74, 2.74, 2.75, 2.75]}, "next_atom_beyond_those_A": 3.32, "Voronoi_volume_A3": 14.6, "Bader_charge_e": 0.36}, "top_over_its_two_ends_eV": {"r²SCAN": [0.57, 0.57]}, "top_over_the_lowest_form_eV": {"r²SCAN": 0.57}}, {"hop": 2, "between_forms": ["A", "B"], "atoms_that_move_A": [["Cu", 2.46]], "Cu_at_the_top": {"neighbours_A": {"Cu": [2.33, 2.34, 2.34, 2.34, 2.71, 2.72, 2.72, 2.74]}, "next_atom_beyond_those_A": 3.26, "Voronoi_volume_A3": 14.4, "Bader_charge_e": 0.08}, "top_over_its_two_ends_eV": {"r²SCAN": [0.83, 0.7]}, "top_over_the_lowest_form_eV": {"r²SCAN": 0.83}}], "lowest_route_in_any_direction": {"hops_in_a_repeat": 7, "repeat_A": 2.53, "highest_hop": 2, "migration_barrier_eV": {"r²SCAN": 0.83, "PBEsol": 0.84, "RPBE": 0.71}}}, {"defect": "Ga as an interstitial, or on a site beside an interstitial Cu atom", "not_calculated": "The learned potential put this defect's forms, and any routes that it found, over 1 eV above another's."}], "at_the_interface": [{"defect": "Ga on a site", "searched": {"PET-MAD": {"starts": 20, "forms": 4}, "r²SCAN": {"forms": 3}}, "forms": [{"form": "A", "Ga": {"height_A": -1.14, "neighbours_A": {"Cu": [2.37, 2.37, 2.37, 2.58, 2.58, 2.58, 2.71, 2.71, 2.72], "Ta": [2.84, 2.84, 2.84]}, "next_atom_beyond_those_A": 3.6, "Voronoi_volume_A3": 12.5, "from_the_nearest_Cu_site_A": 0.02, "Bader_charge_e": -0.01}, "over_the_lowest_form_eV": {"r²SCAN": 0.0}}], "lowest_form_over_the_lowest_state_of_Ga_here_eV": {"r²SCAN": 0.0, "PBEsol": 0.0, "RPBE": 0.0}}, {"defect": "Ga in place of Cu, with one Cu vacancy", "searched": {"PET-MAD": {"starts": 96, "forms": 71, "paths": 177}, "r²SCAN": {"forms": 14, "paths": 14, "further_tops_looked_at": 8}}, "forms": [{"form": "A", "Ga": {"height_A": -1.13, "neighbours_A": {"Cu": [2.39, 2.39, 2.4, 2.48, 2.48, 2.48], "Ta": [2.8, 2.8, 2.8]}, "next_atom_beyond_those_A": 3.55, "Voronoi_volume_A3": 13.4, "from_the_nearest_Cu_site_A": 0.01, "Bader_charge_e": -0.1}, "emptiest_Cu_site_before_it_was_emptied": {"height_A": -1.12, "neighbours_A": {"Cu": [2.36, 2.36, 2.36, 2.57, 2.57, 2.57, 2.7, 2.7, 2.7], "Ta": [2.82, 2.82, 2.82]}, "next_atom_beyond_those_A": 3.6, "Voronoi_volume_A3": 12.3}, "nearest_atom_to_that_site_now_A": 1.52, "Ga_to_that_A": 5.06, "host_atoms_well_off_their_sites": 3, "over_the_lowest_form_eV": {"r²SCAN": 0.0}}, {"form": "B", "Ga": {"height_A": -1.09, "neighbours_A": {"Cu": [2.44, 2.49, 2.49, 2.49, 2.51, 2.58, 2.83], "Ta": [2.71, 2.73]}, "next_atom_beyond_those_A": 3.19, "Voronoi_volume_A3": 14.5, "from_the_nearest_Cu_site_A": 0.69, "Bader_charge_e": -0.01}, "emptiest_Cu_site_before_it_was_emptied": {"height_A": -1.16, "neighbours_A": {"Cu": [2.36, 2.48, 2.54, 2.54, 2.54, 2.55, 2.55, 2.61, 2.7], "Ta": [2.54]}, "next_atom_beyond_those_A": 3.12, "Voronoi_volume_A3": 12.6}, "nearest_atom_to_that_site_now_A": 1.67, "Ga_to_that_A": 1.67, "over_the_lowest_form_eV": {"r²SCAN": 0.03}}, {"form": "C", "Ga": {"height_A": -1.13, "neighbours_A": {"Cu": [2.43, 2.49, 2.56, 2.57, 2.6, 2.6, 2.71, 2.73, 2.84], "Ta": [2.67, 2.88, 3.06]}, "next_atom_beyond_those_A": 3.32, "Voronoi_volume_A3": 13.5, "from_the_nearest_Cu_site_A": 0.37, "Bader_charge_e": -0.0}, "emptiest_Cu_site_before_it_was_emptied": {"height_A": -1.16, "neighbours_A": {"Cu": [2.36, 2.48, 2.54, 2.54, 2.54, 2.55, 2.55, 2.61, 2.7], "Ta": [2.54]}, "next_atom_beyond_those_A": 3.12, "Voronoi_volume_A3": 12.6}, "nearest_atom_to_that_site_now_A": 1.55, "Ga_to_that_A": 3.71, "host_atoms_well_off_their_sites": 1, "over_the_lowest_form_eV": {"r²SCAN": 0.33}}, {"form": "D", "Ga": {"height_A": -1.17, "neighbours_A": {"Cu": [2.4, 2.42, 2.52, 2.56, 2.59, 2.64, 2.78, 2.81], "Ta": [2.64, 2.88]}, "next_atom_beyond_those_A": 3.21, "Voronoi_volume_A3": 13.9, "from_the_nearest_Cu_site_A": 0.47, "Bader_charge_e": -0.01}, "emptiest_Cu_site_before_it_was_emptied": {"height_A": -1.12, "neighbours_A": {"Cu": [2.36, 2.36, 2.36, 2.57, 2.57, 2.57, 2.7, 2.7, 2.7], "Ta": [2.82, 2.82, 2.82]}, "next_atom_beyond_those_A": 3.6, "Voronoi_volume_A3": 12.3}, "nearest_atom_to_that_site_now_A": 1.48, "Ga_to_that_A": 3.93, "host_atoms_well_off_their_sites": 3, "over_the_lowest_form_eV": {"r²SCAN": 0.36}}], "main_hops": [{"hop": 1, "between_forms": ["one that isn't listed", "one that isn't listed"], "atoms_that_move_A": [["Cu", 2.74], ["Cu", 1.74], ["Cu", 1.13]], "Cu_at_the_top": {"height_A": -1.13, "neighbours_A": {"Cu": [2.32, 2.34, 2.42, 2.49, 2.6, 2.69], "Ta": [2.65, 2.79]}, "next_atom_beyond_those_A": 3.05, "Voronoi_volume_A3": 14.2, "Bader_charge_e": -0.2}, "top_over_the_lowest_form_eV": {"r²SCAN": 0.53}}, {"hop": 2, "between_forms": ["one that isn't listed", "one that isn't listed"], "atoms_that_move_A": [["Cu", 1.77], ["Cu", 1.76], ["Cu", 1.61], ["Cu", 1.44], ["Cu", 1.05], ["Cu", 1.05], ["Cu", 1.0], ["Cu", 0.94], ["Ga", 0.91], ["Cu", 0.88]], "Ga_at_the_top": {"height_A": -1.1, "neighbours_A": {"Cu": [2.42, 2.5, 2.52, 2.52, 2.57, 2.62, 2.78, 3.03], "Ta": [2.69, 2.8]}, "next_atom_beyond_those_A": 3.13, "Voronoi_volume_A3": 14.4, "Bader_charge_e": -0.02}, "top_over_the_lowest_form_eV": {"r²SCAN": 0.56}}, {"hop": 3, "between_forms": ["A", "B"], "atoms_that_move_A": [["Cu", 1.97], ["Cu", 1.62], ["Cu", 1.1], ["Cu", 0.93]], "Cu_at_the_top": {"height_A": -1.07, "neighbours_A": {"Cu": [2.34, 2.39, 2.45, 2.86], "Ga": [2.38], "Ta": [2.61, 2.81, 2.94]}, "next_atom_beyond_those_A": 3.11, "Voronoi_volume_A3": 14.7, "Bader_charge_e": -0.25}, "top_over_its_two_ends_eV": {"r²SCAN": [0.58, 0.55]}, "top_over_the_lowest_form_eV": {"r²SCAN": 0.58}}, {"hop": 4, "between_forms": ["D", "C"], "atoms_that_move_A": [["Cu", 1.91], ["Cu", 1.66], ["Cu", 1.01], ["Cu", 0.85]], "Cu_at_the_top": {"height_A": -1.13, "neighbours_A": {"Cu": [2.32, 2.34, 2.42, 2.47, 2.54, 2.68], "Ta": [2.68, 2.86]}, "next_atom_beyond_those_A": 2.91, "Voronoi_volume_A3": 13.8, "Bader_charge_e": -0.21}, "top_over_its_two_ends_eV": {"r²SCAN": [0.24, 0.27]}, "top_over_the_lowest_form_eV": {"r²SCAN": 0.6}}], "lowest_route_along_[-101]": {"hops_in_a_repeat": 16, "repeat_A": {"[-101]": 5.05, "[1-21]": 0.0}, "highest_hop": 4, "migration_barrier_eV": {"r²SCAN": 0.6, "PBEsol": 0.61, "RPBE": 0.48}}, "lowest_route_along_[1-21]": {"hops_in_a_repeat": 16, "repeat_A": {"[-101]": 2.53, "[1-21]": 4.38}, "highest_hop": 4, "migration_barrier_eV": {"r²SCAN": 0.6, "PBEsol": 0.61, "RPBE": 0.48}}}, {"defect": "Ga as an interstitial, or on a site beside an interstitial Cu atom", "no_result": "No form of it was relaxed at the interface in an otherwise unchanged host."}], "result": {"in the perfect crystal": {"carried_in_r²SCAN_by": "Ga in place of Cu, with one Cu vacancy", "activation_energy_eV": {"r²SCAN": 1.87, "PBEsol": 1.97, "RPBE": 1.61}}, "along [-101]": {"carried_in_r²SCAN_by": "Ga in place of Cu, with one Cu vacancy", "activation_energy_eV": {"r²SCAN": 1.12, "PBEsol": 1.21, "RPBE": 0.91}}, "along [1-21]": {"carried_in_r²SCAN_by": "Ga in place of Cu, with one Cu vacancy", "activation_energy_eV": {"r²SCAN": 1.12, "PBEsol": 1.21, "RPBE": 0.91}}, "segregation_energy_eV_negative_if_bound": {"r²SCAN": -0.24, "PBEsol": -0.19, "RPBE": -0.23}, "easiest_top_over_the_lowest_state_in_the_perfect_crystal_eV": {"r²SCAN": 0.87, "PBEsol": 1.02, "RPBE": 0.69}, "easiest_direction_less_the_perfect_crystal_eV": {"r²SCAN": -0.75, "PBEsol": -0.76, "RPBE": -0.7}, "agreement": "The methods agree on the sign. In r²SCAN, PBEsol and RPBE the activation energy is lower along the interface. They span 0.06 eV, or 8% of the largest.", "with_the_segregation_energy_counted": {"about": "That difference plus the segregation energy is the change in the activation energy of the flux of Ga, while it's dilute and in equilibrium with the perfect crystal. A strongly bound one soon fills its sites, and then gains less.", "easiest_direction_less_the_perfect_crystal_eV": {"r²SCAN": -1.0, "PBEsol": -0.95, "RPBE": -0.93}, "agreement": "The methods agree on the sign. In r²SCAN, PBEsol and RPBE that flux has a lower activation energy along the interface. They span 0.07 eV, or 7% of the largest."}, "log10_rates": {"about": "The common logarithm of (kT/h) exp(−E/kT), per second, with that activation energy as E. The prefactor is assumed, and entropies and correlation are left out, so it may be off by a few powers of ten.", "at_100_C": {"easiest direction": {"r²SCAN": -2.2, "PBEsol": -3.5, "RPBE": 0.6, "spread": 4.1}, "perfect crystal": {"r²SCAN": -12.4, "PBEsol": -13.7, "RPBE": -8.9, "spread": 4.8}}, "at_400_C": {"easiest direction": {"r²SCAN": 4.8, "PBEsol": 4.1, "RPBE": 6.3, "spread": 2.2}, "perfect crystal": {"r²SCAN": -0.9, "PBEsol": -1.6, "RPBE": 1.1, "spread": 2.7}}}}, "structures": {"of": "Ga in place of Cu, with one Cu vacancy, at the interface, relaxed in r²SCAN", "cell_A": [[7.5849, 4.3791, 0.0], [-7.5849, 4.3791, 0.0], [0.0, 0.0, 25.7241]], "interface_at_z_A": 12.86, "symbols": "N N N Ta Ta Ta N N N Ta Ta Ta N N N Ta Ta Ta Cu Cu Cu Cu Cu Cu Cu Cu Cu Cu Cu Cu Ta Ta Ta N N N Ta Ta Ta N N N Ta Ta Ta Ta Ta Ta N N N Ta Ta Ta N N N Ta Ta Ta Ta Ta Ta N N N Ta Ta Ta N N N Ta Ta Ta Cu Cu Cu Cu Cu Cu Cu Cu Cu Cu Cu Cu Cu Cu Cu Cu Cu Cu Cu Cu Cu Cu Cu Cu Cu Cu Cu Cu Cu Cu Cu Cu Cu Cu Cu Cu Cu Cu Cu Cu Cu Cu Cu Cu Cu Cu Cu Cu Cu Cu Cu Cu Cu Cu Cu Cu Cu Cu Cu Cu Cu Cu Cu Cu Cu Cu Cu Cu Cu Cu Ga", "lowest_form_A": [[2.48, 4.38, 21.23], [2.49, 1.46, 21.23], [-0.05, 2.93, 21.23], [1.62, 0.02, 22.7], [4.19, 1.46, 22.7], [1.63, 2.9, 22.7], [-0.05, 8.76, 21.23], [-0.04, 5.84, 21.23], [-2.58, 7.31, 21.23], [-0.9, 4.4, 22.7], [1.66, 5.84, 22.7], [-0.9, 7.28, 22.7], [5.01, 8.76, 21.23], [5.01, 5.84, 21.23], [2.48, 7.31, 21.23], [4.15, 4.4, 22.7], [6.72, 5.84, 22.7], [4.15, 7.28, 22.7], [0.8, 1.46, 24.98], [-0.38, 3.5, 25.01], [2.15, 3.8, 25.01], [3.15, 1.46, 25.01], [-1.73, 5.84, 24.98], [-2.91, 7.88, 25.01], [-0.38, 8.18, 25.01], [0.62, 5.84, 25.01], [3.32, 5.84, 24.98], [2.14, 7.88, 25.01], [4.68, 8.18, 25.01], [5.68, 5.84, 25.01], [1.63, -0.02, 13.95], [4.2, 1.45, 14.03], [1.67, 2.92, 13.95], [2.48, 4.38, 15.48], [2.48, 1.45, 15.45], [-0.04, 2.93, 15.45], [1.64, 0.0, 16.89], [4.16, 1.46, 16.91], [1.64, 2.92, 16.89], [5.01, 0.0, 18.36], [2.48, 1.46, 18.35], [-0.04, 2.92, 18.35], [1.64, 0.0, 19.8], [4.16, 1.46, 19.8], [1.64, 2.92, 19.8], [-0.9, 4.41, 14.03], [1.65, 5.84, 14.04], [-0.91, 7.28, 14.03], [-0.06, 8.77, 15.45], [-0.04, 5.84, 15.5], [-2.58, 7.3, 15.5], [-0.89, 4.38, 16.91], [1.64, 5.84, 16.92], [-0.89, 7.3, 16.91], [2.48, 4.38, 18.35], [-0.05, 5.84, 18.36], [-2.58, 7.3, 18.36], [-0.89, 4.38, 19.8], [1.64, 5.84, 19.8], [-0.89, 7.3, 19.8], [4.16, 4.39, 14.04], [6.68, 5.86, 13.95], [4.16, 7.29, 14.04], [5.01, 8.76, 15.5], [5.01, 5.84, 15.48], [2.48, 7.3, 15.48], [4.17, 4.38, 16.92], [6.7, 5.84, 16.89], [4.17, 7.3, 16.92], [7.54, 4.38, 18.35], [5.01, 5.84, 18.35], [2.48, 7.3, 18.35], [4.17, 4.38, 19.8], [6.7, 5.84, 19.8], [4.17, 7.3, 19.8], [2.04, 0.7, 1.38], [0.83, 2.92, 1.38], [3.32, 2.92, 1.37], [4.57, 0.77, 1.37], [3.32, 0.0, 3.44], [2.06, 2.18, 3.45], [-0.46, 2.2, 3.45], [0.79, 0.01, 3.46], [0.8, 1.46, 5.55], [-0.46, 3.65, 5.52], [2.05, 3.65, 5.52], [3.32, 1.46, 5.52], [2.06, 0.74, 7.63], [0.79, 2.92, 7.63], [3.31, 2.92, 7.59], [4.6, 0.72, 7.56], [3.35, -0.06, 9.64], [2.07, 2.24, 9.75], [-0.51, 2.18, 9.75], [0.83, -0.02, 9.75], [2.38, 4.65, 11.84], [3.14, 0.99, 11.76], [0.03, 3.73, 11.76], [-0.49, 5.08, 1.37], [-1.7, 7.3, 1.37], [0.8, 7.3, 1.37], [2.04, 5.15, 1.37], [0.79, 4.38, 3.44], [-0.46, 6.57, 3.44], [-3.0, 6.58, 3.44], [-1.74, 4.38, 3.44], [-1.73, 5.84, 5.49], [-3.01, 8.03, 5.51], [-0.47, 8.04, 5.52], [0.8, 5.85, 5.5], [-0.46, 5.13, 7.56], [-1.75, 7.3, 7.56], [0.8, 7.32, 7.59], [2.07, 5.11, 7.56], [0.84, 4.44, 9.64], [-0.52, 6.64, 9.62], [-3.02, 6.49, 9.62], [-1.65, 4.4, 9.62], [-0.78, 8.42, 11.76], [0.55, 6.31, 11.76], [-1.73, 5.84, 11.73], [-3.27, 7.58, 11.77], [4.56, 5.08, 1.37], [3.36, 7.3, 1.37], [5.86, 7.3, 1.37], [7.1, 5.15, 1.38], [5.85, 4.38, 3.44], [4.6, 6.56, 3.44], [2.06, 6.58, 3.44], [3.31, 4.38, 3.44], [3.32, 5.84, 5.5], [2.06, 8.04, 5.52], [4.59, 8.02, 5.5], [5.86, 5.84, 5.52], [4.59, 5.12, 7.56], [3.32, 7.3, 7.56], [5.86, 7.29, 7.59], [7.12, 5.11, 7.63], [5.78, 4.39, 9.64], [4.57, 6.6, 9.64], [2.04, 6.54, 9.64], [3.36, 4.38, 9.64], [5.12, 8.02, 11.76], [4.83, 5.62, 11.84], [2.76, 7.26, 11.84], [0.8, 1.46, 11.73]], "top_of_the_easiest_route_A": [[2.48, 4.38, 21.23], [2.49, 1.46, 21.23], [-0.05, 2.93, 21.23], [1.62, 0.02, 22.7], [4.19, 1.46, 22.7], [1.63, 2.9, 22.7], [-0.05, 8.76, 21.23], [-0.04, 5.84, 21.23], [-2.58, 7.31, 21.23], [-0.9, 4.4, 22.7], [1.66, 5.84, 22.7], [-0.9, 7.28, 22.7], [5.01, 8.76, 21.23], [5.01, 5.84, 21.23], [2.48, 7.31, 21.23], [4.15, 4.4, 22.7], [6.72, 5.84, 22.7], [4.15, 7.28, 22.7], [0.8, 1.46, 24.98], [-0.38, 3.5, 25.01], [2.15, 3.8, 25.01], [3.15, 1.46, 25.01], [-1.73, 5.84, 24.98], [-2.91, 7.88, 25.01], [-0.38, 8.18, 25.01], [0.62, 5.84, 25.01], [3.32, 5.84, 24.98], [2.14, 7.88, 25.01], [4.68, 8.18, 25.01], [5.68, 5.84, 25.01], [1.61, 0.02, 13.97], [4.18, 1.49, 14.04], [1.61, 2.91, 14.06], [2.47, 4.38, 15.5], [2.47, 1.45, 15.49], [-0.07, 2.92, 15.48], [1.63, 0.0, 16.89], [4.16, 1.46, 16.92], [1.63, 2.92, 16.92], [5.0, 0.0, 18.36], [2.47, 1.46, 18.36], [-0.06, 2.92, 18.36], [1.64, 0.0, 19.8], [4.16, 1.46, 19.81], [1.64, 2.92, 19.8], [-0.91, 4.4, 14.04], [1.67, 5.83, 13.98], [-0.91, 7.29, 14.01], [-0.07, 8.76, 15.45], [-0.04, 5.84, 15.48], [-2.58, 7.31, 15.5], [-0.9, 4.38, 16.91], [1.63, 5.84, 16.9], [-0.9, 7.3, 16.9], [2.47, 4.38, 18.36], [-0.05, 5.84, 18.35], [-2.58, 7.3, 18.36], [-0.89, 4.38, 19.8], [1.64, 5.84, 19.8], [-0.89, 7.3, 19.8], [4.15, 4.39, 14.05], [6.66, 5.86, 13.94], [4.15, 7.33, 13.98], [5.0, 8.77, 15.49], [5.0, 5.85, 15.46], [2.47, 7.31, 15.46], [4.16, 4.39, 16.92], [6.68, 5.84, 16.89], [4.16, 7.3, 16.9], [7.53, 4.38, 18.35], [5.0, 5.84, 18.35], [2.47, 7.3, 18.35], [4.16, 4.38, 19.8], [6.69, 5.84, 19.8], [4.16, 7.3, 19.8], [2.06, 0.69, 1.38], [0.86, 2.91, 1.37], [3.35, 2.91, 1.36], [4.6, 0.76, 1.38], [3.37, -0.02, 3.44], [2.11, 2.17, 3.45], [-0.41, 2.18, 3.45], [0.84, -0.01, 3.46], [0.87, 1.44, 5.54], [-0.39, 3.64, 5.5], [2.13, 3.63, 5.5], [3.39, 1.43, 5.52], [2.16, 0.69, 7.62], [0.89, 2.9, 7.59], [3.41, 2.89, 7.56], [4.69, 0.7, 7.59], [3.48, -0.1, 9.66], [2.16, 2.17, 9.64], [-0.37, 2.16, 9.74], [0.97, -0.04, 9.78], [3.24, 1.18, 11.7], [0.97, 1.67, 11.77], [0.19, 3.88, 11.79], [-0.47, 5.08, 1.38], [-1.67, 7.29, 1.37], [0.82, 7.3, 1.37], [2.07, 5.14, 1.37], [0.85, 4.37, 3.43], [-0.42, 6.56, 3.45], [-2.95, 6.56, 3.44], [-1.69, 4.37, 3.44], [-1.67, 5.82, 5.51], [-2.93, 8.01, 5.5], [-0.4, 8.02, 5.54], [0.87, 5.83, 5.5], [-0.37, 5.11, 7.56], [-1.66, 7.29, 7.59], [0.89, 7.28, 7.62], [2.17, 5.09, 7.55], [0.95, 4.4, 9.6], [-0.44, 6.59, 9.63], [-2.92, 6.48, 9.67], [-1.55, 4.32, 9.62], [-0.37, 8.57, 11.82], [0.42, 6.27, 11.8], [-2.6, 7.64, 11.82], [4.59, 5.07, 1.37], [3.39, 7.29, 1.37], [5.88, 7.29, 1.37], [7.13, 5.14, 1.38], [5.9, 4.37, 3.44], [4.65, 6.55, 3.44], [2.11, 6.57, 3.44], [3.37, 4.36, 3.44], [3.4, 5.82, 5.49], [2.13, 8.01, 5.53], [4.66, 8.01, 5.51], [5.94, 5.82, 5.52], [4.7, 5.08, 7.55], [3.42, 7.27, 7.57], [5.97, 7.28, 7.56], [7.22, 5.08, 7.65], [5.96, 4.37, 9.71], [4.71, 6.56, 9.57], [2.17, 6.5, 9.68], [3.5, 4.36, 9.59], [5.71, 9.77, 11.78], [5.62, 7.35, 11.74], [4.06, 5.63, 11.75], [2.52, 7.6, 11.82], [2.58, 3.76, 11.74]]}, "notes_on_the_results": {"doubts": ["For Ga in place of Cu, with one Cu vacancy, at the interface: in this narrow cell it can travel through its periodic image, by a closed row of displaced atoms or by leaving a part of itself behind, which is no lone defect's route. Such forms, and the hops whose proposed paths do so, were set aside. "]}, "run_times": ["search for forms and paths on the learned potential PET-MAD, 38 runs (107 to 148 atoms): 2 to 2,228 s each on 8 vCPUs (AMD EPYC, AMD EPYC 9755, Intel Xeon).", "search for forms and paths on the learned potential PET-MAD, 5 runs (146 to 148 atoms): 52 to 3,317 s each on 16 vCPUs (AMD EPYC, Intel Xeon).", "force constants on the learned potential PET-MAD, from which DFT's optimiser starts, 25 runs (146 to 148 atoms): 42 to 269 s each on 8 vCPUs (AMD EPYC, AMD EPYC 9755, Intel Xeon).", "r²SCAN relaxations of forms, paths and saddles in the DFT code, 39 runs (146 to 148 atoms): 12 to 296 s each on one H100.", "r²SCAN single point, with a search for lower electronic states, in the DFT code, 15 runs (107 to 147 atoms): 36 to 64 s each on one H100.", "PBEsol stresses of the perfect crystal, for its lattice, in the DFT code (1 atoms): 4 s on 16 vCPUs (AMD EPYC).", "PBEsol single point, with a search for lower electronic states, in the DFT code, 9 runs (107 to 147 atoms): 22 to 38 s each on one H100.", "RPBE stresses of the perfect crystal, for its lattice, in the DFT code (1 atoms): 5 s on 16 vCPUs (AMD EPYC).", "RPBE single point, with a search for lower electronic states, in the DFT code, 9 runs (107 to 147 atoms): 24 to 50 s each on one H100.", "r²SCAN single point, with a search for lower electronic states, in the DFT code (147 atoms): 59 s on one H200.", "PBEsol single point, with a search for lower electronic states, in the DFT code (147 atoms): 34 s on one H200.", "RPBE single point, with a search for lower electronic states, in the DFT code (147 atoms): 35 s on one H200.", "r²SCAN relaxations of forms, paths and saddles in the DFT code, 7 runs (107 to 108 atoms): 190 to 528 s each on 8 vCPUs (AMD EPYC 9755)."]}